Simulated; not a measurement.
{"step": "Mo((CH3)3CN)(N(CH3)2)2* → Mo(N(CH3)2)2* + (CH3)3CN*", "face": "Mo(110)", "about": "Part of a network of reactions for the thermal atomic layer deposition of Mo on itself. The slab was cut from the crystal at rev-vdW-DF2's lattice (a = 3.149 Å), and is 6.7 Å thick, with its lowest 50% of atoms held. In rev-vdW-DF2's tests of this slab with Cl, CO and an adatom, a finer k-mesh than the energies' moved an energy of adsorption by up to 0.03 eV (1.5%), a wider cell (where the site was the same) by 0.02 eV (0.8%), and more held layers by 0.02 eV (0.9%), where the percentages are of those energies' mean size. ", "method": "Plane-wave PAW DFT in our DFT code. rev-vdW-DF2 made the structures and vibrations, from starts that learned potentials proposed, and r²SCAN+rVV10, optB88-vdW and RPBE are single points on those structures. optB88-vdW is close kin to rev-vdW-DF2, so their agreement shows little, and RPBE has no dispersion, so it binds large fragments too weakly. A star marks what is adsorbed. Each fragment is alone in its cell on a clean face, where a film that grows is crowded and rough. Energies are electronic, with no zero-point energy unless they say so. The slab is Mo100, with its lowest 50 atoms held, in a cell of 1.75 nm² by 25 Å, with a dipole correction. Its k-mesh is 2×2 shifted for structures and 3×3 for energies, which are extrapolated from a Gaussian smearing of 0.2 eV. Each energy had a search for lower electronic states. rev-vdW-DF2's also tested for a magnet, and the other methods have spin only where it found one. Wavenumbers are with the slab held still, so by the reduced mass the stretch of a bond to one of its atoms is too low, by up to about half where that atom is much the lighter. Reactants and products are each at their lowest found, and apart, from runs that aren't among those timed here. Atoms count as bonded within 1.22 times the sum of their covalent radii plus 0.1 Å, and hollows of different stacking aren't told apart.", "search": "The learned potential PET-MAD began 18 scans and 40 guesses with the bonds half made, and refined the lowest, which it also tried at 24 other places. Another learned potential climbed from 32 copies of the lowest tops. DFT tried 2 of the lowest paths, and a lower one may exist. Moves between sites and conformers are taken to be faster than the step. One calculator jumped between all these structures, which is the likely cause of any warning on its trajectory's energy.", "known_errors": ["Against 15 barriers of small molecules on Ru, Rh, Ir and NiAl, derived from measurements (three are those of functionals that match molecular beams, one of them RPBE), the mean absolute error was 0.41 eV (46% of the mean size) in rev-vdW-DF2, 0.50 (55%) in r²SCAN+rVV10, 0.35 (39%) in optB88-vdW and 0.16 (18%) in RPBE. On average rev-vdW-DF2 put the 7 from the gas 0.56 eV (77%) too low, the 5 splittings on the surface 0.29 eV (31%) too low and the 3 recombinations 0.28 eV (22%) too high. In rev-vdW-DF2, 29 differences between them of over 0.2 eV (0.87 on average) were 58% off, and 86% had the right sign. So rev-vdW-DF2 missed our pass mark (0.2 eV and 25%, with differences under 50% off and 85% right in sign). RPBE met it. Trends between faces are barely tested. No measured case had a halogen, a precursor or a large ligand, or was on Mo or a silicide.", "In all 26 whole reactions that were checked against tabulated enthalpies (of metal halides, carbonyls and RuO₄), all four methods put the way from the gaseous precursor to the film too far uphill, by a mean 1.6 to 1.9 eV a molecule (47% to 57% of the mean size). Their spread doesn't show this error, and how it's shared among the steps is unknown.", "A random 162 steps were searched again on PET-MAD alone, about three times as hard and from another seed. In rev-vdW-DF2 its top was over 0.1 eV lower (about 14% of a typical barrier) in 24, and that much higher in 11. Only 10 of the lower ones were converged saddles that lead to the products, and those were at most 0.5 eV lower.", "As a test of the program alone, VASP made r²SCAN+rVV10 single points on the same structures for 1099 steps of smaller fragments without spin. Its barriers differed from our DFT code's by a mean 0.004 eV (0.6% of their mean size), and by at most 0.03."], "outcome": "The top is a saddle that was converged on DFT's forces, with a negative curvature along its mode. DFT relaxations from its two sides gave the structures before and after it. Those could stop at 0.05 eV/Å, so either may be a shelf and no true minimum.", "top_above_the_reactants_eV": {"rev-vdW-DF2": 0.72, "r²SCAN+rVV10": 0.69, "optB88-vdW": 0.73, "RPBE": 1.05, "range": "0.36 eV, 45% of their mean size (0.04 eV without RPBE)"}, "reaction_energy_eV": {"rev-vdW-DF2": -1.06, "r²SCAN+rVV10": -1.08, "optB88-vdW": -1.08, "RPBE": -1.13, "range": "0.07 eV, 6% of their mean size (0.02 eV without RPBE)", "signs": "agree"}, "rates": {"about": "By transition-state theory, at kT/h over the highest in free energy of the top and the two sides, with no tunnelling, diffusion or count of equivalent paths. Where two fragments meet, a constant is per site, and is to be multiplied by both coverages. The adsorbate's atoms vibrate harmonically on a rigid slab, with imaginary modes and those under 50 cm⁻¹ raised to that, which understates the entropy of what is loosely bound.", "°C": [200, 300, 400], "forward": {"rev-vdW-DF2_zero_point_change_to_the_top_eV": -0.04, "rev-vdW-DF2_prefactor_over_the_top_at_300_°C_per_s": "3.2e+12", "log10_rate_constant_per_s": {"rev-vdW-DF2": [5.2, 6.5, 7.4], "r²SCAN+rVV10": [5.5, 6.7, 7.6], "optB88-vdW": [5.1, 6.4, 7.4], "RPBE": [1.7, 3.6, 5.0], "range": [3.8, 3.1, 2.6], "range_without_RPBE": [0.4, 0.3, 0.2]}}, "backward": {"rev-vdW-DF2_zero_point_change_to_the_top_eV": -0.04, "rev-vdW-DF2_prefactor_over_the_top_at_300_°C_per_s": "1.3e+12", "log10_rate_constant_per_s": {"rev-vdW-DF2": [-6.4, -3.1, -0.9], "r²SCAN+rVV10": [-6.4, -3.2, -0.9], "optB88-vdW": [-6.7, -3.4, -1.1], "RPBE": [-10.7, -6.7, -3.9], "range": [4.3, 3.6, 3.0], "range_without_RPBE": [0.3, 0.3, 0.2]}}}, "in_rev-vdW-DF2": {"apart": {"Mo((CH3)3CN)(N(CH3)2)2*": "Mo to 4 Mo; C to 1 Mo; N to 2 Mo; N to 1 Mo", "Mo(N(CH3)2)2*": "Mo to 4 Mo; N to 1 Mo (×2)", "(CH3)3CN*": "N to 3 Mo"}, "along_the_path": {"before": {"eV_against_the_top_on_the_structures_mesh": -0.34, "parting_Mo1–N15_Å": 1.99, "bonded": "Mo to 4 Mo; N to 2 Mo; N to 1 Mo (×2)"}, "top": {"eV_against_the_top_on_the_structures_mesh": 0.0, "parting_Mo1–N15_Å": 3.23, "bonded": "Mo to 3 Mo; N to 3 Mo; N to 1 Mo (×2)"}, "after": {"eV_against_the_top_on_the_structures_mesh": -0.41, "parting_Mo1–N15_Å": 3.87, "bonded": "Mo to 4 Mo; N to 3 Mo; N to 1 Mo (×2)"}}, "at_the_top": {"bonds_to_the_slab_Å": {"Mo1–Mo(s)": [2.51, 2.54, 2.54], "N15–Mo(s)": [2.08, 2.14, 2.33], "N20–Mo(s)": [2.24], "N29–Mo(s)": [2.24]}, "own_bonds_Å": {"C2–C6": 1.54, "C6–C7": 1.53, "C6–C11": 1.53, "C6–N15": 1.51, "Mo1–N20": 2.11, "C16–N20": 1.47, "N20–C21": 1.48, "Mo1–N29": 2.14, "C25–N29": 1.48, "N29–C30": 1.47}, "bader_charge_e": -1.37, "bader_charges_e": {"Mo1": 0.69, "C2": -0.01, "C6": 0.33, "C7": -0.03, "C11": 0.0, "N15": -1.21, "C16": 0.29, "N20": -1.09, "C21": 0.28, "C25": 0.29, "N29": -1.09, "C30": 0.29}, "work_function_eV": {"clean": 4.84, "with_it": 3.65}, "d_band_centre_of_the_bonded_atoms_when_clean_eV": -0.2, "largest_move_of_a_slab_atom_Å": 0.21, "wavenumbers_cm-1": "32 64 69 78 94 100 112 127 131 146 154 173 191 203 222 224 230 235 238 249 270 288 289 300 302 316 360 375 417 425 466 479 495 502 532 751 855 881 894 897 900 919 987 990 992 998 1049 1054 1089 1090 1104 1108 1128 1173 1176 1188 1200 1304 1332 1355 1362 1365 1383 1385 1389 1397 1399 1403 1409 1412 1416 1418 1427 1431 1432 1434 1440 1452 2757 2793 2829 2836 2839 2850 2863 2876 2888 2894 2899 2951 2959 2961 2964 2968 2974 2988 2989 2995 3016", "structure_Å": "Mo1 0.00 0.00 2.04; C2 -0.43 4.50 3.16; H3 -0.48 4.75 4.24; H4 -0.76 5.39 2.60; H5 0.62 4.31 2.90; C6 -1.31 3.28 2.86; C7 -0.80 2.14 3.75; H8 -1.42 1.24 3.64; H9 0.27 1.94 3.51; H10 -0.84 2.42 4.81; C11 -2.76 3.62 3.22; H12 -3.44 2.77 3.05; H13 -3.12 4.47 2.60; H14 -2.84 3.94 4.27; N15 -1.24 2.91 1.40; C16 1.86 -2.34 3.03; H17 1.17 -3.05 2.56; H18 2.88 -2.76 2.97; H19 1.59 -2.25 4.11; N20 1.82 -1.03 2.36; C21 2.86 -0.19 2.99; H22 3.87 -0.61 2.77; H23 2.82 0.84 2.62; H24 2.74 -0.18 4.09; C25 -1.75 -2.25 3.05; H26 -2.67 -2.86 2.91; H27 -1.61 -2.11 4.14; H28 -0.90 -2.83 2.66; N29 -1.89 -0.96 2.36; C30 -3.10 -0.33 2.90; H31 -3.09 -0.30 4.01; H32 -3.24 0.68 2.51; H33 -4.01 -0.93 2.61; Mo(s) -1.42 -0.97 0.17; Mo(s) 1.41 -0.97 0.16; Mo(s) 0.34 1.67 0.20; Mo(s) -2.36 1.67 0.06; Mo(s) -0.48 4.28 0.03"}}, "notes": ["Whatever has over nine atoms other than H is in a wider cell than the rest. Each energy is taken against its own cell's clean slab."], "doubts": ["Some of these results are doubtful; see the notes after them."], "notes_on_the_results": {"doubts": ["On a rigid slab the saddle has no imaginary mode, so its lowest one is left out of the rates."]}, "run_times": ["a search for a fragment's poses with the learned potential PET-MAD (133 atoms): 343 s on 16 vCPUs (AMD EPYC).", "a search for a step's saddles with the learned potential PET-MAD, 2 runs (133 atoms): 1,212 to 1,405 s each on 16 vCPUs (AMD EPYC).", "rev-vdW-DF2 search for a saddle and its ends in our DFT code, with the learned potential PET-MAD choosing the steps (133 atoms): 1,984 s on 16 vCPUs (AMD EPYC).", "rev-vdW-DF2 relaxation of a slab in our DFT code (100 atoms): 112 s on 16 vCPUs (AMD EPYC).", "rev-vdW-DF2 single point on a slab in our DFT code, with a search for lower electronic states, 2 runs (100 atoms): 64 to 610 s each on 16 vCPUs (AMD EPYC).", "r²SCAN+rVV10 single point on a slab in our DFT code, with a search for lower electronic states, 2 runs (100 to 133 atoms): 253 to 265 s each on 16 vCPUs (AMD EPYC).", "optB88-vdW single point on a slab in our DFT code, with a search for lower electronic states, 2 runs (100 to 133 atoms): 78 to 106 s each on 16 vCPUs (AMD EPYC).", "RPBE single point on a slab in our DFT code, with a search for lower electronic states, 2 runs (100 to 133 atoms): 63 to 92 s each on 16 vCPUs (AMD EPYC).", "searches for saddles and their ends with a learned potential, and not DFT (133 atoms): 22 s on one shared H100.", "a run of our DFT code that needed more memory (133 atoms): 509 s on 16 vCPUs (AMD EPYC).", "rev-vdW-DF2 single point on a slab in our DFT code, with a search for lower electronic states (133 atoms): 244 s on 32 vCPUs (AMD EPYC).", "rev-vdW-DF2 force constants of an adsorbate by finite differences in our DFT code, 6 runs (133 atoms): 1,081 to 1,335 s each on 16 vCPUs (AMD EPYC)."]}